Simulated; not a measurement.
{"formula": "AlZrSbO6", "space_group": "P4_2nm", "property": "Seebeck coefficient against doping and temperature", "of": {"carriers": "electrons"}, "method": {"name": "Boltzmann equation at a constant relaxation time, on r²SCAN's bands with spin–orbit coupling", "program": "The DFT code and BoltzTraP2 26.3.1", "known_error": "In our only tests with gaps over 1 eV in r²SCAN, on three oxides and TiCoSb, whose gaps reach 2.2 eV, it fell short of all 14 measured coefficients, typically by a third. Our checks add no k-points between the lines that a note describes, so a value can occasionally be off by several times what they show, above all where many bands cross near an edge, as in a supercell."}, "notes": ["Each mass is that of one parabolic band with as many electrons and the same conductivity or Seebeck coefficient.", "The values without an axis are for grains of all orientations side by side.", "While one sign of carrier conducts, the coefficient depends on how the relaxation time changes with energy, and not on its length. The second set of values has scattering in proportion to the density of states, which in doped crystals missed measurements by more, nearly always falling short, and sometimes had the wrong sign.", "Doping only moves the Fermi level in the static crystal's bands, which is crude at 10²¹ per cm³. Phonon drag and polarons are left out, and whether the crystal can be so doped or so heated isn't calculated.", "The remaining notes are on the crystal's structure and ground state.", "The gap in r²SCAN is typically 20 to 30% too narrow, by our tests."], "structure": {"cell": {"a": 4.658, "c": 9.209}, "sites": [["Al", "2a", 0, 0, 0], ["Zr", "2a", 0, 0, 0.3315], ["Sb", "2a", 0, 0, 0.6663], ["O", "4c", 0.1839, 0.1839, 0.8373], ["O", "4c", 0.1973, 0.1973, 0.1557], ["O", "4c", 0.2049, 0.2049, 0.5073]], "relaxed_in": "r²SCAN", "starting_structure": "a calculated one from the Alexandria database"}, "values": {"net_doping_per_cm3": [1e+18, 1e+19, 1e+20, 1e+21], "seebeck_coefficient_microvolt_per_K": {"300 K": [-501, -305, -131, -43], "600 K": [-599, -402, -214, -84], "900 K": [-664, -466, -274, -118]}, "seebeck_coefficient_with_scattering_by_density_of_states_microvolt_per_K": {"300 K": [-450, -256, -89, -7], "600 K": [-537, -340, -154, -21], "900 K": [-590, -393, -200, -44]}, "seebeck_coefficient_by_axis_microvolt_per_K": {"a": {"300 K": [-498, -302, -128, -43], "600 K": [-596, -398, -211, -92], "900 K": [-666, -469, -278, -135]}, "c": {"300 K": [-503, -307, -133, -42], "600 K": [-602, -405, -216, -79], "900 K": [-662, -464, -271, -107]}}, "conductivity_over_relaxation_time_1e18_per_ohm_m_s": {"300 K": [0.029, 0.29, 2.8, 22], "600 K": [0.027, 0.27, 2.6, 21], "900 K": [0.024, 0.24, 2.3, 19]}, "conductivity_over_relaxation_time_by_axis_1e18_per_ohm_m_s": {"a": {"300 K": [0.018, 0.18, 1.7, 13], "600 K": [0.016, 0.16, 1.6, 12], "900 K": [0.015, 0.15, 1.4, 12]}, "c": {"300 K": [0.05, 0.5, 4.9, 41], "600 K": [0.047, 0.47, 4.6, 38], "900 K": [0.043, 0.43, 4.2, 34]}}, "fermi_level_above_the_conduction_band_bottom_eV": {"300 K": [-0.09, -0.02, 0.06, 0.28], "600 K": [-0.23, -0.11, 0.03, 0.26], "900 K": [-0.4, -0.22, -0.03, 0.23]}, "conductivity_mass_in_electron_masses": {"300 K": [0.97, 0.98, 1.0, 1.3], "600 K": [1.1, 1.1, 1.1, 1.3], "900 K": [1.2, 1.2, 1.2, 1.4]}, "seebeck_mass_in_electron_masses": {"300 K": [1.1, 1.1, 1.1, 1.4], "600 K": [1.1, 1.1, 1.2, 1.5], "900 K": [1.2, 1.2, 1.3, 1.5]}, "highest_power_factor_over_relaxation_time_1e10_W_per_m_K2_s": {"300 K": 4.8, "600 K": 15, "900 K": 27}, "doping_at_that_power_factor_per_cm3": {"300 K": 1e+20, "600 K": 8e+20, "900 K": 8e+20}, "seebeck_coefficient_at_that_power_factor_microvolt_per_K": {"300 K": -129, "600 K": -91, "900 K": -129}, "with_a_coefficient_of_at_least_100_microvolt_per_K": {"highest_power_factor_over_relaxation_time_1e10_W_per_m_K2_s": {"600 K": 15}, "doping_at_that_power_factor_per_cm3": {"600 K": 7e+20}, "seebeck_coefficient_at_that_power_factor_microvolt_per_K": {"600 K": -100}}, "gap_of_these_bands_eV": 3.26}, "ground_state": {"method": "r²SCAN", "program": "dft", "energy_above_hull_meV_per_atom": 60, "magnetic_order": "none"}, "notes_on_the_results": {"notes": ["The bands have a gap of 3.26 eV, against a gap of 3.26 eV without spin–orbit coupling.", "Within 0.3 eV of their bottom, the conduction bands have minima at Γ (one valley).", "The sums count the calculated bands' states within 1.2 eV of the band edges, with BoltzTraP2's limit on the Fermi function's argument (fd._FD_XMAX) set to 60. For the second set, our script finds the mean squared velocity at each energy in bins of 0.005 meV, on up to eight randomly shifted k-meshes.", "BoltzTraP2 interpolated the bands from 281 k-points that symmetry leaves distinct, and misses further points near the edges by about 1 meV. The crystal's lattice planes lie up to 9.2 Å apart, so each k-point near a band edge was put on a line of 12 across the zone, at right angles to those planes. As a check, the sums were repeated with lines of half as many, and with a Fourier series that is smoother from one line to the next, each time with other random shifts. That changes the given tables of Seebeck coefficients and conductivities by 2% or less, with a coefficient's size taken as at least 86 μV/K and at most 500.", "The highest power factor is sought among the dopings of 10¹⁷ to 10²¹ per cm³ that give the coefficient the carriers' own sign, and leave the Fermi level within 0.5 eV of the gap. At 600 K its coefficient is under 100 μV/K in size, so the carriers' own conduction of heat would leave a poor thermoelectric."]}, "run_times": {"this_property": ["r²SCAN+SOC single point with band energies, 3 runs (18 atoms, 75 k-points): from 21 s (bands at 28 k-points) to 30 s (bands at 63 k-points) on 16 vCPUs, summing to 74 s.", "r²SCAN+SOC single point with band energies (18 atoms, 75 k-points, bands at 194 k-points): 77 s on 16 vCPUs (Intel Xeon).", "BoltzTraP2, band interpolation and Boltzmann transport, 3 runs (18 atoms, 16 bands): from 30 s (186 irreducible k-points) to 37 s (281 irreducible k-points) on 4 vCPUs (AMD EPYC), summing to 1.7 min.", "BoltzTraP2, band interpolation and search for valleys (18 atoms, 16 bands, 93 irreducible k-points): 2 s on 4 vCPUs (AMD EPYC).", "Together these used 47 vCPU-minutes."]}}